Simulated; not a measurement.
{"formula": "KSn3Br7", "space_group": "C2/m", "property": "band gap", "method": {"name": "HSE06, without phonons or spin–orbit coupling, but for the values that name the coupling", "program": "dft", "known_error": "In our tests on 31 oxides and halides of Zn, Cd, Ga, In, Ge, Sn or Sb, HSE06's gap was nearly always narrower than the measured one, by 0.55 eV on average."}, "notes": ["HSE06's band edges were sought on its k-mesh, at points where the ground state's bands lie at or near their edges, and where its own levels pointed to a narrower gap. So a place that symmetry doesn't fix is usually taken from those bands, and is only rough.", "The change that spin–orbit coupling makes to the gap is from HSE06 made self-consistent with it.", "Coordinates of k are in the reciprocal axes of the conventional cell."], "values": {"band_gap_eV": 2.49, "gap_type": "indirect", "valence_top_at": "near k = (0.05, 0.8, −0.03)", "conduction_bottom_at": "near k = (0.02, 0.41, 0.47)", "least_direct_gap_eV": 2.74, "least_direct_gap_at": "zone-boundary point k = (0.5, 0.5, 0)", "band_gap_with_spin_orbit_eV": 2.44, "least_direct_gap_with_spin_orbit_eV": 2.67}, "structure": {"cell": {"a": 9.406, "b": 10.955, "c": 7.152, "beta": 106.96}, "sites": [["K", "2a", 0, 0, 0], ["Sn", "2b", 0, 0.5, 0], ["Sn", "4h", 0, 0.2719, 0.5], ["Br", "2c", 0, 0, 0.5], ["Br", "4i", 0.3392, 0, 0.2957], ["Br", "8j", 0.1783, 0.2941, 0.2172]], "relaxed_in": "r²SCAN+rVV10", "starting_structure": "a calculated one from the Alexandria database"}, "ground_state": {"method": "r²SCAN+rVV10", "program": "dft", "energy_above_hull_meV_per_atom": 68, "band_gap_eV": 2.06, "band_gap_with_spin_orbit_eV": 2.01, "magnetic_order": "none"}, "run_times": {"this_property": ["HSE06 single point with band energies, 2 runs (11 atoms): 18 s (12 k-points, bands at 2 k-points) and 26 s (36 k-points, bands at 6 k-points) on 16 vCPUs (Intel Xeon).", "HSE06+SOC single point with band energies (11 atoms, 12 k-points, bands at 2 k-points): 1.8 min on 16 vCPUs (Intel Xeon).", "Together these used 41 vCPU-minutes."]}}